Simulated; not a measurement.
{"formula": "Ag3Ga2Sn2", "space_group": "P-1", "property": "plasma frequency and Fermi velocity", "method": {"name": "r²SCAN", "program": "The DFT code and BoltzTraP2 26.3.1", "known_error": "In our tests on 28 metals, its plasma frequencies missed the measured ones by 13% in the median and were mostly too high, most of all in the magnets Fe and FeSn, at 1.7 and 2.6 times the measured."}, "notes": ["BoltzTraP2 interpolated the bands from 6076 irreducible k-points. The sums over the Fermi surface are at 300 K, without spin–orbit coupling. The plasma frequency is Drude's, unscreened. All electrons are taken to have one mean free path λ, which isn't calculated. Correlations that make electrons heavier are left out.", "The remaining notes are on the crystal's structure and ground state.", "r²SCAN puts grey tin, the reference for Sn, about 0.1 eV per atom too far below white tin, the metal (against the real difference in Mehl et al., arXiv:2010.07168). So a metal's formation energy can be about 0.1 eV too high for each Sn atom, as our fit to measured intermetallics also finds, with a wide scatter. That changes its energy above the hull only where elemental Sn is a competing phase."], "caution": "The crystal's structure or ground state is in some doubt; see the notes after the results.", "values": {"plasma_frequency_eV": 6.5, "rms_fermi_velocity_1e5_m_per_s": 10.1, "resistivity_times_mean_free_path_1e-16_ohm_m2": 12.4, "lowest_plasma_frequency_eV": 5.05, "highest_plasma_frequency_eV": 7.33, "resistivity_times_mean_free_path_along_best_axis_1e-16_ohm_m2": 10.4, "resistivity_times_mean_free_path_along_worst_axis_1e-16_ohm_m2": 17.8}, "structure": {"cell": {"a": 4.815, "b": 5.742, "c": 5.971, "alpha": 101.27, "beta": 110.19, "gamma": 98.28}, "sites": [["Ag", "1a", 0, 0, 0], ["Ag", "2i", 0.0058, 0.5108, 0.7575], ["Ga", "2i", 0.5166, 0.2976, 0.3352], ["Sn", "2i", 0.4576, 0.2112, 0.7942]], "relaxed_in": "r²SCAN", "starting_structure": "a calculated one from the Alexandria database"}, "ground_state": {"method": "r²SCAN", "program": "dft", "energy_above_hull_meV_per_atom": 132, "magnetic_order": "none"}, "notes_on_the_results": {"notes": ["The plasma frequency is 7.33 eV at 14° from b, 6.90 at 15° from c and 5.05 at 15° from the normal to the bc plane, with a root mean square of 6.50. On their own k-mesh, these sums have 0.34 states per eV and atom at the Fermi level.", "The resistivity times λ is 10.4 × 10⁻¹⁶ Ω m² at 16° from b, 11.2 at 19° from c and 17.8 at 17° from the normal to the bc plane, with a harmonic mean of 12.4.", "The remaining notes are on the crystal's structure and ground state.", "The crystal's relaxation moved far from the starting structure."]}, "run_times": {"this_property": ["r²SCAN single point with band energies, 11 runs (7 atoms, 336 k-points): from 12 s (bands at 282 k-points) to 30 s (bands at 1,519 k-points) on 16 vCPUs, summing to 3.6 min.", "BoltzTraP2, band interpolation and Boltzmann transport, 3 runs (7 atoms, 6 bands): from 9 s (282 irreducible k-points) to 24 s (2,100 irreducible k-points) on 4 vCPUs (AMD EPYC), summing to 43 s.", "BoltzTraP2, band interpolation and Boltzmann transport (7 atoms, 6 bands, 6,076 irreducible k-points): 85 s on 32 vCPUs (Intel Xeon).", "Together these used 1.8 vCPU-hours."]}}